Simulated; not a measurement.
{"formula": "RaZr2F10", "space_group": "C2/c", "property": "relaxed structure and formation energy", "method": {"name": "r²SCAN", "program": "dft", "known_error": "On oxides and halides in our tests, it missed measured formation enthalpies by 0.07 eV per atom and volumes by 1% on average."}, "notes": ["A learned potential took the relaxation's first steps, and DFT finished it. No distortion of lower symmetry was looked for, except any that an order of spins or orbitals brings, so the crystal may be unstable against one.", "The values with spin–orbit coupling rest on a further run, with no atom moved. All the others leave it out.", "The hull is built from a list of measured and predicted phases of these elements, in the same method. Most of those were relaxed by a learned potential and then loosely by DFT, which in a few left the potential's cell as it was.", "In our tests the cohesive energies of 22 transition metals missed by 0.4 eV per atom on average, and a compound carries its elements' errors in proportion.", "A label such as F1 counts that element's sites, in the structure's order.", "The formation energy is relative to bcc Ra, ω-Zr (lower in r²SCAN than its usual form) and F₂ molecules.", "Our list of phases has no other structure of this formula, so none was compared.", "Nearly all the compounds of Ra from which the hull is built are copies of like elements' compounds, so a missing competing phase is likelier than usual.", "Radium has no stable isotope, so this crystal is radioactive.", "The gap of a halide in r²SCAN is typically 25 to 35% too narrow, by our tests."], "values": {"formation_energy_eV_per_atom": -4.097, "energy_above_hull_meV_per_atom": 12, "cohesive_energy_eV_per_atom": 5.76, "band_gap_eV": 6.78, "gap_is_direct": true, "least_direct_gap_eV": 6.78, "density_g_per_cm3": 4.84, "volume_Å3_per_atom": 15.81, "magnetic_order": "none", "formation_energy_with_spin_orbit_eV_per_atom": -4.096, "band_gap_with_spin_orbit_eV": 6.74, "least_direct_gap_with_spin_orbit_eV": 6.74, "dimensions_of_bonding": 3, "is_polar": false, "nearest_neighbours_Å": {"Zr–F": 1.97, "Ra–F": 2.77}, "neighbours": {"Ra": "10 F at 2.77 to 2.97 Å [1 more F at 3.54 Å]", "Zr": "7 F at 1.97 to 2.17 Å", "F1 and F2": "2 Zr at 2.11 to 2.13 Å (139 to 141° apart)", "F3 and F6": "1 Zr at 1.97 to 1.98 Å and 1 Ra at 2.77 to 2.81 Å", "F4": "2 Zr at 2.16 and 2.17 Å (113° apart) and 1 Ra at 2.97 Å", "F5": "1 Zr at 2.02 Å and 2 Ra at 2.87 and 2.93 Å"}, "shortest_distances_of_other_pairs_Å": {"Zr–Zr": 3.62}, "lowest_mixture_of_other_formulas": [{"formula": "RaZrF6", "space_group": "P2_1/c", "share_of_atoms": 0.615, "formation_energy_eV_per_atom": -4.15, "structure_is_by_analogy": true}, {"formula": "ZrF4", "space_group": "P2_1/c", "share_of_atoms": 0.385, "formation_energy_eV_per_atom": -4.045, "structure_is_from": "the Materials Project"}], "energy_above_that_mixture_meV_per_atom": 12}, "structure": {"cell": {"a": 6.195, "b": 15.764, "c": 8.794, "beta": 106.79}, "sites": [["Ra", "4e", 0, 0.0708, 0.25], ["Zr", "8f", 0.1884, 0.3428, 0.1014], ["F", "4e", 0, 0.2951, 0.25], ["F", "4e", 0, 0.7982, 0.25], ["F", "8f", 0.1036, 0.358, 0.5606], ["F", "8f", 0.1543, 0.2063, 0.0704], ["F", "8f", 0.1972, 0.0565, 0.9935], ["F", "8f", 0.2602, 0.0717, 0.7266]], "relaxed_in": "r²SCAN", "before_relaxation": {"source": "a guess, made by putting other elements into another crystal's structure, with its cell estimated from like compounds, by learned potentials and a fit to DFT's volumes", "space_group": "C2/c", "cell": {"a": 6.134, "b": 15.774, "c": 8.805, "beta": 107}, "sites": [["Ra", "4e", 0, 0.0744, 0.25], ["Zr", "8f", 0.1917, 0.3419, 0.1041], ["F", "4e", 0, 0.2941, 0.25], ["F", "4e", 0, 0.7903, 0.25], ["F", "8f", 0.1094, 0.3535, 0.556], ["F", "8f", 0.147, 0.2052, 0.0647], ["F", "8f", 0.2206, 0.0539, 0.9971], ["F", "8f", 0.2397, 0.0754, 0.7171]]}}, "notes_on_the_results": {"notes": ["Through its 10 F, Ra shares edges with 2 Ra and 4 Zr, and corners with 4 Zr. Through its 7 F, Zr shares edges with 2 Ra and 1 Zr, and corners with 2 Ra and 2 Zr.", "The relaxed crystal is itself among the listed phases, one built by analogy with a form of BaZr₂F₁₀.", "No moments survive from a start with parallel spins.", "The band gap is direct, at Γ. The valence bands are as high at the zone-boundary point k = (0.5, 0.5, 0), to within 0.01 eV. Here k is in the reciprocal axes of the conventional cell."]}, "run_times": {"relaxation_and_ground_state": ["The learned potential PET-MAD, first guess at the structure, which DFT may not use (26 atoms): 10 s on 4 vCPUs (Intel Xeon).", "r²SCAN single point, 2 runs (26 atoms): 25 s (24 k-points, spin-polarised) and 25 s (96 k-points) on 16 vCPUs (Intel Xeon).", "r²SCAN single point (26 atoms, 20 k-points): 36 s on 4 vCPUs (Intel Xeon).", "r²SCAN relaxation (26 atoms, 24 k-points, 13 steps): 2.5 min on 16 vCPUs (Intel Xeon).", "r²SCAN single point with band energies, 2 runs (26 atoms, 24 k-points): 24 s (bands at 28 k-points) and 37 s (bands at 69 k-points) on 16 vCPUs (Intel Xeon).", "r²SCAN+SOC single point with band energies (26 atoms, 20 k-points, bands at 10 k-points): 2.3 min on 16 vCPUs (Intel Xeon).", "Together these used 1.8 vCPU-hours."]}}